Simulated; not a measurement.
{"formula": "TiMnRuSb", "space_group": "F-43m", "property": "effective masses", "method": {"name": "r²SCAN without spin–orbit coupling or phonons, as the bare bands' conductivity masses, averaged over each edge's carriers at 300 K", "program": "The DFT code and BoltzTraP2 26.3.1", "known_error": "We have no test on the edges of a gap that may lie between d levels, whose masses depend strongly on the functional."}, "notes": ["The distance to the next band is the least at one k-point, among the states within 0.1 eV of the edge.", "Spin–orbit coupling on its heavy atoms can change the masses markedly."], "caution": "Some of these results are doubtful; see the notes after them.", "structure": {"cell": {"a": 6.143}, "sites": [["Ti", "4a", 0, 0, 0], ["Mn", "4c", 0.25, 0.25, 0.25], ["Ru", "4d", 0.75, 0.75, 0.75], ["Sb", "4b", 0.5, 0.5, 0.5]], "relaxed_in": "r²SCAN", "starting_structure": "a calculated one from the Open Quantum Materials Database"}, "values": {"electron_mass_mₑ": 0.61, "electron_density_of_states_mass_mₑ": 1.3, "effective_density_of_conduction_states_at_300_K_per_cm3": 3.5e+19, "conduction_bottom_at": "X", "distance_to_the_next_conduction_band_eV": 0.3, "hole_mass_mₑ": 0.45, "hole_density_of_states_mass_mₑ": 0.91, "effective_density_of_valence_states_at_300_K_per_cm3": 2.2e+19, "valence_top_at": "Γ", "distance_to_the_next_valence_band_eV": 0.0}, "ground_state": {"method": "r²SCAN", "program": "dft", "energy_above_hull_meV_per_atom": 204, "magnetic_order": "none"}, "notes_on_the_results": {"notes": ["Three bands meet at the valence top.", "The gap of these bands, 0.42 eV, is well under HSE06's with spin–orbit coupling, 1.15, but HSE06 can overstate the gaps of such compounds, so either may be the nearer.", "The remaining notes are on the crystal's structure and ground state.", "In r²SCAN, a gap as narrow as this crystal's is often half the real one, or less."]}, "run_times": {"this_property": ["r²SCAN single point with band energies, 6 runs (4 atoms, 7×7×7 k-mesh): from 7 s (bands at 39 k-points) to 17 s (bands at 320 k-points) on 4 vCPUs (AMD EPYC), summing to 63 s.", "BoltzTraP2, band interpolation and Boltzmann transport (4 atoms, 6 bands, 238 irreducible k-points): 26 s on 4 vCPUs (AMD EPYC).", "Together these used 5.9 vCPU-minutes."]}}